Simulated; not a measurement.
{"material": "amorphous Hf₅₁Zr₂₉Al₂₀ oxide", "family": "amorphous high-κ oxides", "design": {"base": "Hf", "second": "Zr", "second_percent": 29, "third": "Al", "third_percent": 20, "fourth": null, "fourth_percent": 0, "nitrogen": 0}, "nominal_atomic_percent": {"Al": 6.9, "Hf": 17.59, "O": 65.52, "Zr": 10.0}, "method": "One cell of this glass, which learned potentials quenched from the melt and DFT then relaxed. One cell's values scatter about the glass's. Springs kept the hot anions from pairing. So fast a quench leaves more disorder than a real glass has, and the composition may really crystallise or unmix. VASP then calculated the cells in r²SCAN+rVV10 at one k-point, without spin. A cell counts as relaxed if no force is over 0.15 eV/Å. A learned potential proposes how the ions follow a strain or a field, and directions in which it slides are pinned. That can leave one cell's modulus a fifth too high. The moduli are Voigt's averages, an upper bound. Neighbours are counted within 1.32 times the cation's usual distance to its three nearest anions, and their means are over the cations. The mean bond length averages each kind of bond's median. The formation energy is from the elements' crystals and molecules, whose runs had their own cutoff and k-meshes, with no correction. The electrons' responses are plain r²SCAN's. The spectrum is of independent electrons on a finer mesh, with the empty bands raised by HSE06's shift. Tauc's line is fitted where α is 30,000 to 200,000 per cm, and no gap is given where it ends well below the cells' lowest transitions. The index is at 633 nm, from ε∞ in a finite field, with that spectrum's dispersion.", "check_against_measurements": {"summary": "Against measurements on dense films and bulk glasses of oxides and oxynitrides, this method's mean error, and its root-mean-square error in a change, were: density 1% low and 5% (45 cases); Young's modulus 18% low and 21% (29 cases); index 1% high and 3% (34 cases); dielectric constant κ 3% low and 37% (76 cases); Tauc gap 13% low and 23% (31 cases, and 1 with no value). Over amorphous materials of all sorts, they were 1% high and 2% for 50 bond lengths, and 1% high and 13% for 53 coordination numbers. No formation energy or thermal conductivity was compared.", "properties": {"density": {"bar": "met", "least_change_taken_as_resolved": "12%"}, "Young's modulus": {"bar": "missed, with an error in a change of 21% (23% among films), against a bar of 11% and 64% for predicting no change", "least_change_taken_as_resolved": "26%"}, "refractive index": {"bar": "missed, with an error in a change of 4.1% among films, against a bar of 3.5% and 19% for predicting no change", "least_change_taken_as_resolved": "7%"}, "dielectric constant κ": {"bar": "missed, with an error in a change of 37% (45% among films), against a bar of 15% and 90% for predicting no change", "least_change_taken_as_resolved": "57%"}, "Tauc gap": {"bar": "missed, with an error in a change of 23%, against a bar of 9% and 39% for predicting no change", "least_change_taken_as_resolved": "26%"}, "mean bond length": {"bar": "missed, with an error in a change of 2.7% among films, against a bar of 2% and 22% for predicting no change", "least_change_taken_as_resolved": "4%"}, "mean coordination number": {"bar": "missed, with an error in a change of 13% (15% among films), against a bar of 10% and 69% for predicting no change", "least_change_taken_as_resolved": "17%"}}}, "atoms_in_the_cell": {"Al": 6, "Hf": 18, "O": 65, "Zr": 10}, "density_g_per_cm3": 7.68, "youngs_modulus_gpa": 128.721, "mean_coordination": 6.324, "mean_bond_length_angstrom": 2.094, "formation_energy_ev_per_atom": -3.615, "static_dielectric_constant": 24.507, "refractive_index": 2.111, "tauc_gap_ev": 5.051, "bulk_modulus_gpa": 118.213, "shear_modulus_gpa": 48.813, "electronic_dielectric_constant": 4.322, "hse06_gap_between_levels_at_gamma_ev": 5.117, "failures": [], "structure_from_the_learned_potential": {"cubic_cell_side_angstrom": 10.544, "positions_angstrom": {"Al": [[1.723, 8.298, 2.079], [5.586, 9.355, 10.451], [5.56, 1.365, 4.963], [2.462, 7.153, 4.586], [8.374, 10.111, 10.246], [10.393, 1.135, 0.546]], "Hf": [[3.427, 9.281, 6.551], [7.475, 8.983, 3.479], [7.239, 4.135, 6.041], [6.849, 4.01, 2.896], [4.255, 9.706, 2.861], [1.695, 3.067, 9.509], [0.079, 4.109, 6.089], [10.347, 9.19, 5.76], [7.49, 6.595, 0.599], [1.732, 1.041, 3.516], [4.253, 4.415, 6.848], [3.496, 3.937, 3.893], [2.285, 1.874, 6.464], [9.619, 6.438, 3.576], [5.376, 6.84, 4.294], [0.1, 3.66, 2.323], [5.336, 6.797, 8.586], [9.108, 6.688, 7.973]], "O": [[2.663, 0.227, 5.25], [8.866, 8.316, 6.891], [5.764, 0.417, 6.488], [3.75, 1.27, 2.952], [1.665, 8.261, 5.926], [3.328, 6.383, 6.022], [5.296, 4.764, 4.902], [8.79, 4.938, 7.076], [1.941, 3.15, 2.963], [2.119, 9.932, 2.47], [1.19, 1.007, 9.877], [4.709, 7.86, 10.274], [6.038, 5.536, 7.143], [4.815, 10.454, 1.01], [3.426, 7.927, 1.953], [3.35, 2.89, 8.03], [0.12, 10.441, 4.289], [7.823, 4.602, 1.122], [8.309, 7.345, 2.285], [0.623, 2.559, 7.649], [7.263, 7.524, 8.612], [9.212, 8.183, 4.414], [0.144, 1.456, 2.261], [0.309, 7.549, 8.705], [2.635, 8.444, 8.29], [5.765, 8.273, 2.703], [8.328, 2.66, 8.604], [3.86, 8.375, 4.551], [3.661, 5.627, 8.387], [5.743, 2.314, 9.883], [4.056, 2.444, 5.34], [0.724, 2.16, 5.075], [8.267, 10.39, 8.498], [0.283, 6.13, 6.477], [5.968, 5.913, 2.48], [10.074, 9.866, 0.038], [2.267, 4.046, 5.964], [3.395, 5.926, 3.524], [5.842, 3.04, 7.134], [8.248, 0.13, 2.939], [5.105, 8.357, 7.236], [9.076, 6.209, 9.993], [0.347, 10.303, 7.497], [0.063, 4.737, 4.196], [3.237, 0.426, 7.713], [8.947, 2.773, 5.928], [7.874, 5.298, 4.355], [7.261, 8.942, 0.384], [5.824, 5.695, 10.332], [8.594, 0.153, 5.895], [2.473, 5.508, 0.653], [10.364, 5.617, 1.785], [5.777, 10.217, 8.943], [8.612, 1.241, 0.308], [6.777, 2.587, 4.529], [8.873, 3.105, 3.022], [4.694, 3.799, 2.346], [5.788, 10.491, 3.943], [6.678, 8.105, 5.189], [0.104, 3.173, 0.303], [1.065, 7.392, 3.451], [1.121, 5.022, 8.876], [1.228, 8.053, 0.437], [6.621, 2.368, 1.69], [3.15, 2.698, 0.181]], "Zr": [[4.659, 2.008, 1.219], [7.59, 2.922, 10.455], [1.096, 9.528, 9.263], [1.93, 6.594, 7.576], [7.009, 9.295, 7.164], [4.208, 6.256, 1.197], [5.045, 1.433, 8.184], [9.316, 1.363, 7.5], [0.64, 6.177, 10.541], [9.126, 1.363, 4.129]]}}, "structure_relaxed_by_dft": {"cubic_cell_side_angstrom": 10.482, "positions_angstrom": {"Al": [[1.711, 8.305, 2.101], [5.632, 9.188, 10.401], [5.271, 1.275, 4.768], [2.531, 7.115, 4.607], [8.356, 10.27, 10.148], [10.383, 1.345, 0.449]], "Hf": [[3.56, 9.259, 6.574], [7.522, 8.98, 3.368], [7.147, 3.916, 6.179], [6.861, 3.931, 2.913], [4.313, 9.523, 2.876], [1.814, 3.301, 9.584], [0.021, 4.165, 6.135], [10.395, 9.152, 5.744], [7.307, 6.525, 0.656], [1.757, 1.048, 3.555], [4.104, 4.295, 6.822], [3.479, 3.897, 3.921], [2.034, 1.79, 6.577], [9.559, 6.443, 3.606], [5.602, 6.688, 4.299], [0.079, 3.675, 2.364], [5.395, 6.579, 8.513], [9.115, 6.723, 7.928]], "O": [[2.572, 0.209, 5.319], [8.892, 8.37, 6.866], [5.311, 0.208, 6.335], [3.958, 1.205, 3.186], [1.775, 8.241, 5.977], [3.249, 6.184, 5.968], [5.216, 4.655, 4.884], [8.707, 5.02, 6.967], [1.935, 3.119, 2.977], [2.231, 9.906, 2.493], [1.325, 1.19, 9.824], [5.279, 7.398, 0.004], [5.965, 5.364, 7.078], [4.742, 10.257, 0.985], [3.392, 7.82, 1.833], [3.233, 2.803, 8.063], [0.162, 10.372, 4.228], [7.935, 4.614, 1.22], [8.291, 7.291, 2.262], [0.437, 2.659, 7.708], [7.233, 7.509, 8.445], [9.213, 8.232, 4.363], [0.171, 1.5, 2.219], [0.349, 7.668, 8.637], [2.771, 8.36, 8.349], [5.798, 8.098, 2.715], [7.892, 2.891, 8.215], [3.938, 8.275, 4.559], [3.623, 5.535, 8.404], [5.662, 2.089, 9.811], [3.819, 2.437, 5.377], [0.66, 2.143, 5.064], [8.018, 10.431, 8.402], [0.252, 6.237, 6.391], [5.957, 5.775, 2.311], [10.074, 10.028, 10.385], [2.114, 4.002, 6.099], [3.421, 5.895, 3.443], [5.621, 2.858, 7.057], [8.302, 0.17, 2.773], [5.103, 8.032, 7.078], [8.988, 6.305, 9.965], [0.378, 10.433, 7.395], [0.016, 4.728, 4.21], [3.014, 0.339, 7.852], [8.883, 2.777, 5.851], [7.642, 5.39, 4.343], [7.315, 9.078, 0.414], [6.252, 5.131, 9.872], [8.515, 0.202, 5.84], [2.393, 5.302, 0.513], [10.391, 5.666, 1.85], [5.511, 9.901, 8.807], [8.665, 1.563, 10.411], [6.611, 2.487, 4.509], [8.798, 3.102, 3.097], [4.633, 3.735, 2.351], [5.908, 10.338, 3.853], [6.767, 8.072, 5.144], [0.194, 3.299, 0.341], [1.125, 7.405, 3.511], [0.97, 5.136, 8.779], [1.154, 8.094, 0.487], [6.629, 2.436, 1.537], [3.229, 2.696, 0.303]], "Zr": [[4.701, 1.895, 1.25], [7.334, 3.242, 10.189], [1.24, 9.671, 9.156], [1.933, 6.614, 7.56], [6.942, 9.135, 7.054], [4.042, 6.022, 1.37], [4.872, 1.302, 8.161], [9.115, 1.445, 7.492], [0.523, 6.261, 0.008], [9.09, 1.333, 4.114]]}}, "run_times": ["melt and quench on the learned potential PET-MAD-S 1.6 (with VASP's single points, to correct its pressure), 6 runs (96 to 104 atoms): 3,926 to 6,239 s each on 4 vCPUs (AMD EPYC, Intel Xeon).", "r²SCAN+rVV10 relaxation in VASP, 6 runs (96 to 104 atoms): 294 to 819 s each on 16 vCPUs (AMD EPYC).", "r²SCAN response to a field in VASP, 4 runs (96 to 104 atoms): 1,230 to 1,479 s each on 16 vCPUs (AMD EPYC, Intel Xeon).", "r²SCAN+rVV10 force constants in VASP, 4 runs (96 to 104 atoms): 505 to 860 s each on 16 vCPUs (AMD EPYC, Intel Xeon).", "r²SCAN+rVV10 elastic constants in VASP, 6 runs (96 to 104 atoms): 767 to 1,356 s each on 16 vCPUs (AMD EPYC, Intel Xeon).", "HSE06 levels in VASP, 4 runs (96 to 104 atoms): 240 to 295 s each on 16 vCPUs (AMD EPYC).", "r²SCAN optical spectrum in VASP, 4 runs (96 to 104 atoms): 607 to 860 s each on 16 vCPUs (AMD EPYC, Intel Xeon)."]}